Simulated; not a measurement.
{"formula": "NiSnOS", "space_group": "P-1", "property": "band gap and magnetic moments under pressure", "method": {"name": "r²SCAN, from cells of slightly less and more volume with the shape and atoms relaxed, at 0 K", "program": "dft", "known_error": "In our tests of r²SCAN on nine mostly stiff crystals without moments, the gap's dE/d ln V was on average 1.0 eV from the measured one and its dE/dP 7 meV per GPa, though a soft crystal's error per GPa can be many times that, and those tests say nothing of a magnet's slopes."}, "notes": ["The slopes leave out spin–orbit coupling, which can change them.", "The remaining notes are on the crystal's structure and ground state.", "r²SCAN can choose the wrong magnetic order, or give one to a crystal that really has none."], "caution": "Some of these results are doubtful; see the notes after them.", "values": {"gap_slope_with_pressure_meV_per_GPa": -18.7, "gap_slope_with_log_volume_eV": 0.56, "least_direct_gap_slope_with_log_volume_eV": -0.67, "log_moment_slope_with_log_volume": 0.25, "hydrostatic_bulk_modulus_GPa": 30.0}, "structure": {"cell": {"a": 4.622, "b": 4.905, "c": 6.322, "alpha": 69.49, "beta": 89.71, "gamma": 89.99}, "sites": [["Ni", "2i", 0.2492, 0.2668, 0.4615], ["Sn", "2i", 0.2876, 0.787, 0.9062], ["O", "2i", 0.2675, 0.3668, 0.1292], ["S", "2i", 0.2475, 0.7322, 0.5038]], "relaxed_in": "r²SCAN", "starting_structure": "a calculated one from the Open Quantum Materials Database"}, "ground_state": {"method": "r²SCAN", "program": "dft", "energy_above_hull_meV_per_atom": 248, "band_gap_eV": 0.54, "band_gap_with_spin_orbit_eV": 0.54, "magnetic_order": "antiferromagnetic"}, "notes_on_the_results": {"notes": ["With 2% less and more volume (steps of 0.02 in ln V), and the shape and atoms relaxed, in the same magnetic order, the pressure changes by +0.61 and −0.59 GPa, which is a bulk modulus of 30.0 GPa. Each 1% of volume changes a by 0.23%, b by −0.05% and c by 0.82%, and the angles too.", "The r²SCAN gap changes by −10 meV when squeezed and by +12 meV when stretched, so dE/d ln V is 0.56 eV and dE/dP is −18.7 meV per GPa.", "The least direct gap changes by +13 meV when squeezed and by −14 meV when stretched, so its dE/d ln V is −0.67 eV and its dE/dP is 22.3 meV per GPa.", "The integral of the spin density's size, which is 0.41 μB per atom, changes by −0.50% when squeezed and by +0.49% when stretched, so d ln m/d ln V is 0.25.", "A slope of under 1 eV in the volume is within the method's error, so even its sign is unsure.", "The remaining notes are on the crystal's structure and ground state.", "The crystal's relaxation began in space group P4/nmm with 8 atoms in the primitive cell, and didn't keep that symmetry.", "Against the structure on which the magnetic orders were first compared, the lowest one's relaxation strains the crystal by up to 28.0% and shifts atoms by up to 0.33 Å.", "Without a U, the gap in r²SCAN of a compound with moments on an open d shell can be several times too narrow."]}, "run_times": {"this_property": ["r²SCAN relaxation in a fixed cell, 11 runs (16 atoms, 160 k-points, spin-polarised): from 27 s (1 step) to 73 s (6 steps) on 16 vCPUs (AMD EPYC), summing to 11 min.", "r²SCAN single point with band energies, 3 runs (16 atoms, 160 k-points, bands at 71 k-points, spin-polarised): 26 to 32 s each on 16 vCPUs (AMD EPYC), summing to 89 s.", "Together these used 3.2 vCPU-hours."]}}